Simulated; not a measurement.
{"series": "Core levels after adsorption of the fluoromethanes on amorphous Al₂O₃ with 7.2 OH per nm²", "what_changes": "the number of F", "about": "These values are gathered from the members' own records, and the series may have further members that aren't given here. A pair of members is compared in the methods that have both. The methods disagree on it if two put it in opposite orders, each by more than any stated margin, and it's otherwise too close to tell if one is within that margin. Signs are counted likewise. A percentage is null where the mean size is within the margin. Agreement between methods doesn't show that they're right.", "quantities": [{"quantity": "F 1s binding energy from the clean face's vacuum level, in eV", "methods_and_checks": ["Plane-wave PAW DFT in VASP 6.6.1, as the difference of total energies with and without a core hole, corrected on a surface for the hole's periodic images. Each functional takes the same structure, which r²SCAN+rVV10 in our DFT code relaxed, mostly from a learned potential's proposal. Each element's binding energies are tied to one measured line, so the functionals' agreement on their size shows little, and it's their changes between members that test them. The runs have a frozen core, and on our test molecules r²SCAN's 2p shifts of Al, Si, P and S were on average 6 to 7% larger than all-electron PySCF's, by up to 0.6 eV, and some metals' were off by as large a share or more. A small shift whose initial- and final-state parts nearly cancel can be off by a larger one. A member with unlike atoms of an element gives the sort that its note names. Unless the quantity names an element, that atom can be of another element from one member to the next, as the one that binds comes first. Outside metals each face has its own zero, its vacuum level, so a change of binding energy between faces includes that of their potentials, and spectra wouldn't show it as it stands. Members can differ in their site and coverage, and their own records have the known errors."], "members": [{"member": "CH3F", "note": "1s of F in CH3F, bonded to C, and to Al of the surface; its sort is unchecked against measurements", "r²SCAN": 693.29, "HSE06": 693.24, "PBEsol": 693.27}, {"member": "CH2F2", "note": "1s of F in CH2F2, bonded to C, and to Al of the surface; its sort is unchecked against measurements", "r²SCAN": 693.57, "HSE06": 693.54, "PBEsol": 693.5}], "agreement": {"margin": 0.1, "all methods": {"on_each_member's_sign": {"agree": 2, "disagree": 0}, "on_each_pair's_order": {"agree": 1, "disagree": 0}}, "HSE06 against r²SCAN": {"on_each_member's_sign": {"agree": 2, "disagree": 0}, "on_each_pair's_order": {"agree": 1, "disagree": 0}, "mean_difference": -0.04, "mean_absolute_difference_as_percent_of_the_mean_size": 0.0, "mean_absolute_difference_in_changes_between_members_as_percent_of_their_mean_size": 7.1}, "PBEsol against r²SCAN": {"on_each_member's_sign": {"agree": 2, "disagree": 0}, "on_each_pair's_order": {"agree": 1, "disagree": 0}, "mean_difference": -0.045, "mean_absolute_difference_as_percent_of_the_mean_size": 0.0, "mean_absolute_difference_in_changes_between_members_as_percent_of_their_mean_size": 17.9}}}, {"quantity": "shift of the named atom's line from the free molecule's, in eV", "methods_and_checks": ["Plane-wave PAW DFT in VASP 6.6.1, as the difference of total energies with and without a core hole, corrected on a surface for the hole's periodic images. Each functional takes the same structure, which r²SCAN+rVV10 in our DFT code relaxed, mostly from a learned potential's proposal. Each element's binding energies are tied to one measured line, so the functionals' agreement on their size shows little, and it's their changes between members that test them. The runs have a frozen core, and on our test molecules r²SCAN's 2p shifts of Al, Si, P and S were on average 6 to 7% larger than all-electron PySCF's, by up to 0.6 eV, and some metals' were off by as large a share or more. A small shift whose initial- and final-state parts nearly cancel can be off by a larger one. A member with unlike atoms of an element gives the sort that its note names. Unless the quantity names an element, that atom can be of another element from one member to the next, as the one that binds comes first. Outside metals each face has its own zero, its vacuum level, so a change of binding energy between faces includes that of their potentials, and spectra wouldn't show it as it stands. Members can differ in their site and coverage, and their own records have the known errors."], "members": [{"member": "CH3F", "note": "1s of F in CH3F, bonded to C, and to Al of the surface; counted from free CH3F's F bonded to C; its sort is unchecked against measurements", "r²SCAN": 0.44, "HSE06": 0.42, "PBEsol": 0.32}, {"member": "CH2F2", "note": "1s of F in CH2F2, bonded to C, and to Al of the surface; counted from free CH2F2's F bonded to C; its sort is unchecked against measurements", "r²SCAN": -0.15, "HSE06": -0.16, "PBEsol": -0.26}], "agreement": {"margin": 0.1, "all methods": {"on_each_member's_sign": {"agree": 2, "disagree": 0}, "on_each_pair's_order": {"agree": 1, "disagree": 0}}, "HSE06 against r²SCAN": {"on_each_member's_sign": {"agree": 2, "disagree": 0}, "on_each_pair's_order": {"agree": 1, "disagree": 0}, "mean_difference": -0.015, "mean_absolute_difference_as_percent_of_the_mean_size": 5.1, "mean_absolute_difference_in_changes_between_members_as_percent_of_their_mean_size": 1.7}, "PBEsol against r²SCAN": {"on_each_member's_sign": {"agree": 2, "disagree": 0}, "on_each_pair's_order": {"agree": 1, "disagree": 0}, "mean_difference": -0.115, "mean_absolute_difference_as_percent_of_the_mean_size": 39.0, "mean_absolute_difference_in_changes_between_members_as_percent_of_their_mean_size": 1.7}}}, {"quantity": "C 1s binding energy from the clean face's vacuum level, in eV", "methods_and_checks": ["Plane-wave PAW DFT in VASP 6.6.1, as the difference of total energies with and without a core hole, corrected on a surface for the hole's periodic images. Each functional takes the same structure, which r²SCAN+rVV10 in our DFT code relaxed, mostly from a learned potential's proposal. Each element's binding energies are tied to one measured line, so the functionals' agreement on their size shows little, and it's their changes between members that test them. The runs have a frozen core, and on our test molecules r²SCAN's 2p shifts of Al, Si, P and S were on average 6 to 7% larger than all-electron PySCF's, by up to 0.6 eV, and some metals' were off by as large a share or more. A small shift whose initial- and final-state parts nearly cancel can be off by a larger one. A member with unlike atoms of an element gives the sort that its note names. Unless the quantity names an element, that atom can be of another element from one member to the next, as the one that binds comes first. Outside metals each face has its own zero, its vacuum level, so a change of binding energy between faces includes that of their potentials, and spectra wouldn't show it as it stands. Members can differ in their site and coverage, and their own records have the known errors."], "members": [{"member": "CH3F", "note": "1s of C in CH3F, bonded to 3 H and F; its own record has a doubt; its sort is unchecked against measurements. Its energy was slow to settle, probably as electrons drifted into a level that the hole pulls down, so every functional's value may include some or all of that transfer. Its values, but for PBEsol's, are from a second start, which stops sooner, with less transfer of electrons, and where a transfer is real the first may be the better.", "HSE06": 293.36, "PBEsol": 293.03}, {"member": "CH2F2", "note": "1s of C in CH2F2, bonded to 2 H and 2 F; its own record has a doubt; its sort is unchecked against measurements. Its energy was slow to settle, probably as electrons drifted into a level that the hole pulls down, so every functional's value may include some or all of that transfer.", "HSE06": 295.96, "PBEsol": 295.53}]}, {"quantity": "shift from the substrate's own line, of a surface atom that the species has changed, in eV", "methods_and_checks": ["Plane-wave PAW DFT in VASP 6.6.1, as the difference of total energies with and without a core hole, corrected on a surface for the hole's periodic images. Each functional takes the same structure, which r²SCAN+rVV10 in our DFT code relaxed, mostly from a learned potential's proposal. Each element's binding energies are tied to one measured line, so the functionals' agreement on their size shows little, and it's their changes between members that test them. The runs have a frozen core, and on our test molecules r²SCAN's 2p shifts of Al, Si, P and S were on average 6 to 7% larger than all-electron PySCF's, by up to 0.6 eV, and some metals' were off by as large a share or more. A small shift whose initial- and final-state parts nearly cancel can be off by a larger one. A member with unlike atoms of an element gives the sort that its note names. Unless the quantity names an element, that atom can be of another element from one member to the next, as the one that binds comes first. Outside metals each face has its own zero, its vacuum level, so a change of binding energy between faces includes that of their potentials, and spectra wouldn't show it as it stands. Members can differ in their site and coverage, and their own records have the known errors."], "members": [{"member": "CH3F", "note": "2p3/2 of surface Al bonded to 5 O, and to F of the species; its sort is unchecked against measurements", "r²SCAN": 0.9, "HSE06": 0.92, "PBEsol": 0.87}, {"member": "CH2F2", "note": "2p3/2 of surface Al bonded to 5 O, and to F of the species; its sort is unchecked against measurements", "r²SCAN": 0.91, "HSE06": 0.93, "PBEsol": 0.87}], "agreement": {"margin": 0.1, "all methods": {"on_each_member's_sign": {"agree": 2, "disagree": 0}, "on_each_pair's_order": {"agree": 0, "disagree": 0, "too_close_to_tell": 1}}, "HSE06 against r²SCAN": {"on_each_member's_sign": {"agree": 2, "disagree": 0}, "on_each_pair's_order": {"agree": 0, "disagree": 0, "too_close_to_tell": 1}, "mean_difference": 0.02, "mean_absolute_difference_as_percent_of_the_mean_size": 2.2, "mean_absolute_difference_in_changes_between_members_as_percent_of_their_mean_size": null}, "PBEsol against r²SCAN": {"on_each_member's_sign": {"agree": 2, "disagree": 0}, "on_each_pair's_order": {"agree": 0, "disagree": 0, "too_close_to_tell": 1}, "mean_difference": -0.035, "mean_absolute_difference_as_percent_of_the_mean_size": 3.9, "mean_absolute_difference_in_changes_between_members_as_percent_of_their_mean_size": null}}}]}